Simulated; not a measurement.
{"formula": "CaH2", "space_group": "Pnma", "property": "Seebeck coefficient against doping and temperature", "of": {"carriers": "holes"}, "method": {"name": "Boltzmann equation at a constant relaxation time, on HSE06's bands with spin–orbit coupling, as our own script fitted them to its levels and r²SCAN's", "program": "Our DFT code and BoltzTraP2 26.3.1", "known_error": "In our only tests with gaps over 1 eV in r²SCAN, on three oxides and TiCoSb, whose gaps reach 2.2 eV, it fell short of all 14 measured coefficients, typically by a third."}, "notes": ["BoltzTraP2 interpolated the bands from 490 k-points that symmetry leaves distinct, and misses further points near the edges by about 2 meV.", "Each mass is that of one parabolic band with as many holes and the same conductivity or Seebeck coefficient.", "The values without an axis are for grains of all orientations side by side.", "While one sign of carrier conducts, the coefficient depends on how the relaxation time changes with energy, and not on its length. The second set of values has scattering in proportion to the density of states, which in doped crystals missed measurements by more, nearly always falling short, and sometimes had the wrong sign.", "Doping only moves the Fermi level in the static crystal's bands, which is crude at 10²¹ per cm³. Phonon drag and polarons are left out, and whether the crystal can be so doped or so heated isn't calculated.", "The remaining notes are on the crystal's structure and ground state.", "The gap in r²SCAN is typically 20 to 30% too narrow, by our tests."], "caution": "Some of these results are doubtful; see the notes after them.", "values": {"net_doping_per_cm3": [1e+18, 1e+19, 1e+20, 1e+21], "seebeck_coefficient_microvolt_per_K": {"300 K": [621, 423, 235, 88], "600 K": [719, 521, 325, 143], "900 K": [766, 568, 370, 179]}, "seebeck_coefficient_with_scattering_by_density_of_states_microvolt_per_K": {"300 K": [551, 354, 170, 65], "600 K": [666, 468, 275, 121], "900 K": [730, 532, 336, 160]}, "seebeck_coefficient_by_axis_microvolt_per_K": {"a": {"300 K": [603, 406, 215, 64], "600 K": [692, 494, 298, 121], "900 K": [742, 544, 347, 162]}, "b": {"300 K": [622, 425, 237, 92], "600 K": [723, 525, 329, 146], "900 K": [770, 572, 374, 182]}, "c": {"300 K": [662, 465, 276, 111], "600 K": [755, 557, 359, 163], "900 K": [788, 590, 391, 191]}}, "conductivity_over_relaxation_time_1e18_per_ohm_m_s": {"300 K": [0.019, 0.19, 1.9, 17], "600 K": [0.017, 0.17, 1.7, 16], "900 K": [0.016, 0.16, 1.6, 15]}, "conductivity_over_relaxation_time_by_axis_1e18_per_ohm_m_s": {"a": {"300 K": [0.024, 0.24, 2.3, 15], "600 K": [0.018, 0.18, 1.7, 14], "900 K": [0.015, 0.15, 1.4, 13]}, "b": {"300 K": [0.024, 0.24, 2.4, 22], "600 K": [0.022, 0.22, 2.2, 21], "900 K": [0.021, 0.21, 2.1, 21]}, "c": {"300 K": [0.009, 0.091, 0.94, 12], "600 K": [0.011, 0.11, 1.2, 13], "900 K": [0.012, 0.12, 1.2, 13]}}, "fermi_level_below_the_valence_band_top_eV": {"300 K": [-0.12, -0.06, 0.01, 0.12], "600 K": [-0.3, -0.18, -0.06, 0.1], "900 K": [-0.5, -0.33, -0.14, 0.07]}, "conductivity_mass_in_electron_masses": {"300 K": [1.5, 1.5, 1.5, 1.7], "600 K": [1.6, 1.6, 1.7, 1.8], "900 K": [1.7, 1.7, 1.8, 1.8]}, "seebeck_mass_in_electron_masses": {"300 K": [2.7, 2.7, 2.8, 3.1], "600 K": [2.9, 2.9, 2.9, 2.9], "900 K": [2.8, 2.8, 2.7, 2.7]}, "highest_power_factor_over_relaxation_time_1e10_W_per_m_K2_s": {"300 K": 14, "600 K": 33, "900 K": 49}, "doping_at_that_power_factor_per_cm3": {"300 K": 5e+20, "600 K": 9e+20, "900 K": 1e+21}, "seebeck_coefficient_at_that_power_factor_microvolt_per_K": {"300 K": 123, "600 K": 154, "900 K": 179}, "gap_of_these_bands_eV": 4.05}, "structure": {"cell": {"a": 5.888, "b": 3.555, "c": 6.759}, "sites": [["Ca", "4c", 0.2392, 0.25, 0.1111], ["H", "4c", 0.3557, 0.25, 0.4278], ["H", "4c", 0.4737, 0.25, 0.8238]], "relaxed_in": "r²SCAN", "starting_structure": "a measured one from the Crystallography Open Database"}, "ground_state": {"method": "r²SCAN", "program": "our DFT code", "energy_above_hull_meV_per_atom": 0, "magnetic_order": "none"}, "notes_on_the_results": {"notes": ["The bands are r²SCAN's, corrected by a fit to HSE06's own levels at 64 k-points. Near the edges the fit misses a point that is left out of it by about 2 meV, on average.", "The bands have a gap of 4.05 eV, against a gap of 3.52 eV in r²SCAN with spin–orbit coupling.", "Within 0.3 eV of their top, the valence bands have maxima at a point near k = (0.35, 0, 0.02) (2 valleys). Here k is in the reciprocal axes of the conventional cell. Valleys with a barrier of under 15 meV between them count as one.", "The highest power factor is sought among the dopings of 10¹⁷ to 10²¹ per cm³ that give the coefficient the carriers' own sign, and leave the Fermi level within 0.5 eV of the gap. At 900 K it is still rising at one of those limits.", "The remaining notes are on the crystal's structure and ground state.", "Only estimates put some other structures of this formula higher, so one may still be lower. They rest partly on a stored DFT result in VASP's r²SCAN, shifted by a fit to the scale of our DFT code's r²SCAN, and partly on a structure that a learned potential relaxed, and DFT didn't."]}, "run_times": {"this_property": ["Our DFT code, r²SCAN+SOC single point with band energies, 8 runs (12 atoms, 60 k-points): from 6 s (bands at 10 k-points) to 15 s (bands at 124 k-points) on 16 vCPUs (AMD EPYC), summing to 74 s.", "Gaussian-process model of a hybrid's correction to the bands, 3 runs: 2 s each on 4 vCPUs (Intel Xeon), summing to 6 s.", "Our DFT code, HSE06+SOC single point with band energies, 2 runs (12 atoms, 54 k-points, light settings): 45 s (bands at 20 k-points) and 48 s (bands at 28 k-points) on 16 vCPUs (AMD EPYC).", "BoltzTraP2, band interpolation and Boltzmann transport (12 atoms, 8 bands, 490 irreducible k-points): 18 s on 4 vCPUs (Intel Xeon).", "BoltzTraP2, band interpolation and search for valleys (12 atoms, 8 bands, 490 irreducible k-points): 18 s on 4 vCPUs (AMD EPYC).", "Together these used 47 vCPU-minutes."]}}